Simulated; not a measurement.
{"material": "amorphous N₂₈Ti₂₈Mg₂₃Cu₂₁", "family": "amorphous metals", "design": {"base": "Ti", "second": "N", "second_percent": 28, "third": "Mg", "third_percent": 23, "fourth": "Cu", "fourth_percent": 21}, "nominal_atomic_percent": {"Cu": 21.0, "Mg": 23.0, "N": 28.0, "Ti": 28.0}, "method": "One cell of this glass, which learned potentials quenched from the melt and DFT then relaxed. One cell's values scatter about the glass's. Where there is nitrogen, springs keep its atoms from pairing while a cell is hot, so a real melt might lose that nitrogen as gas. So fast a quench leaves more disorder than a real glass has, and the composition may really crystallise or unmix. VASP then calculated the cells in r²SCAN at one k-point, without spin. A cell counts as relaxed if no force is over 0.15 eV/Å. A learned potential proposes how the ions follow a strain, and directions in which it slides are pinned. That can leave one cell's modulus a fifth too high. The moduli are Voigt's averages, an upper bound. Neighbours are counted within the mean of their solid-angle shells (but within 0.4 Å of the sum of their covalent radii for a pair with N), and their means are over the atoms. The mean bond length averages each kind of bond's median. The formation energy is from the elements' crystals and molecules, whose runs had their own cutoff and k-meshes, with no correction.", "check_against_measurements": {"summary": "Against measurements on amorphous metals, this method's mean error, and its root-mean-square error in a change, were: density 3% high and 9% (31 cases); Young's modulus 9% low and 17% (58 cases, and 2 with no value). Over amorphous materials of all sorts, they were 1% high and 2% for 50 bond lengths, and 1% high and 13% for 53 coordination numbers. No formation energy or thermal conductivity was compared. Magnetisations were compared almost only for alloys rich in Fe, Co and Ni. The spins start parallel, so a dilute alloy can keep a moment here and really be no ferromagnet, as Co₄₅Y₅₅ did, with 0.12 T.", "properties": {"density": {"bar": "missed, with an error in a change of 9%, against a bar of 5.5% and 80% for predicting no change", "least_change_taken_as_resolved": "10%"}, "Young's modulus": {"bar": "missed, with an error in a change of 17% (20% among films), against a bar of 11% and 81% for predicting no change", "least_change_taken_as_resolved": "22%"}}}, "caution": "Some of these results are doubtful; see the notes after them.", "atoms_in_the_cell": {"Cu": 21, "Mg": 23, "N": 27, "Ti": 28}, "density_g_per_cm3": 4.58, "youngs_modulus_gpa": null, "mean_coordination": 10.424, "mean_bond_length_angstrom": 2.639, "formation_energy_ev_per_atom": -0.746, "bulk_modulus_gpa": null, "shear_modulus_gpa": null, "failures": [], "structure_from_the_learned_potential": {"cubic_cell_side_angstrom": 11.024, "positions_angstrom": {"Cu": [[8.702, 2.475, 9.814], [9.962, 3.837, 3.207], [1.273, 3.368, 3.031], [5.503, 1.599, 1.825], [1.771, 1.645, 4.555], [3.592, 3.043, 2.304], [10.455, 5.252, 1.21], [9.249, 9.195, 10.187], [5.562, 5.658, 4.152], [5.025, 5.393, 9.371], [3.58, 6.607, 3.149], [7.325, 5.092, 10.551], [8.75, 3.632, 7.435], [2.279, 5.131, 1.864], [6.765, 3.913, 8.603], [3.726, 6.5, 5.613], [6.919, 2.864, 0.443], [5.735, 3.283, 3.64], [9.371, 2.941, 1.07], [2.349, 2.196, 6.871], [4.204, 3.235, 8.119]], "Mg": [[7.844, 6.778, 8.467], [7.708, 4.781, 2.128], [0.117, 3.523, 5.64], [0.15, 7.425, 9.35], [5.508, 5.136, 6.766], [1.172, 6.068, 4.264], [2.784, 0.603, 1.639], [10.363, 0.764, 0.125], [4.274, 1.097, 4.349], [4.97, 5.439, 1.234], [5.22, 7.872, 7.543], [10.164, 6.361, 6.559], [1.115, 3.353, 0.334], [9.932, 4.717, 9.643], [7.149, 7.462, 5.438], [4.205, 2.925, 10.759], [7.796, 1.671, 3.627], [2.233, 4.949, 7.624], [3.33, 3.937, 4.842], [2.482, 0.861, 9.385], [6.015, 2.475, 6.271], [7.709, 0.137, 0.662], [10.812, 1.134, 2.91]], "N": [[4.411, 10.462, 5.826], [5.171, 9.262, 9.16], [0.613, 0.268, 9.697], [9.952, 2.251, 6.681], [4.303, 6.872, 10.614], [6.967, 6.467, 0.881], [2.165, 6.775, 8.667], [3.087, 10.179, 11.004], [2.234, 8.717, 5.146], [8.408, 10.976, 5.477], [7.523, 6.112, 3.826], [0.286, 8.038, 3.247], [0.655, 10.728, 1.668], [8.534, 8.334, 2.268], [1.877, 7.861, 0.017], [0.82, 10.848, 4.552], [11.013, 8.25, 7.195], [9.173, 8.158, 5.109], [3.686, 9.948, 2.923], [5.709, 9.072, 1.117], [2.566, 9.758, 7.883], [6.439, 0.52, 7.556], [10.062, 5.223, 4.757], [7.139, 8.695, 7.122], [4.471, 1.178, 9.451], [9.78, 10.925, 7.768], [6.377, 9.079, 4.126]], "Ti": [[4.558, 10.815, 7.882], [0.9, 7.234, 1.557], [8.796, 7.24, 0.617], [10.237, 9.362, 2.04], [10.457, 0.49, 5.748], [1.162, 9.773, 0.013], [4.221, 8.874, 4.595], [2.586, 6.078, 10.409], [3.172, 8.591, 9.498], [1.973, 7.903, 7.042], [8.345, 1.061, 7.163], [5.574, 10.234, 2.616], [6.7, 7.646, 2.533], [6.478, 10.3, 5.882], [8.353, 9.635, 3.956], [0.478, 10.022, 8.143], [4.949, 10.578, 10.746], [1.783, 9.53, 3.281], [3.629, 8.466, 1.255], [0.136, 8.874, 5.148], [5.953, 7.832, 10.665], [9.131, 9.221, 6.842], [9.461, 6.939, 3.6], [8.176, 4.712, 4.956], [2.379, 10.568, 6.057], [7.051, 9.83, 8.729], [10.816, 1.686, 8.397], [6.318, 1.582, 9.213]]}}, "structure_relaxed_by_dft": {"cubic_cell_side_angstrom": 10.941, "positions_angstrom": {"Cu": [[8.664, 2.725, 9.597], [9.733, 3.76, 3.203], [1.063, 3.207, 2.754], [5.589, 1.87, 1.79], [1.626, 1.583, 4.341], [3.539, 2.95, 2.326], [10.645, 5.132, 1.313], [8.926, 8.606, 9.748], [5.43, 5.697, 4.095], [5.101, 5.241, 9.292], [3.47, 6.694, 3.047], [7.236, 4.572, 10.572], [9.122, 3.988, 7.485], [2.265, 4.97, 1.836], [6.842, 3.899, 8.209], [3.574, 6.582, 5.543], [7.613, 1.403, 0.698], [5.607, 3.262, 3.829], [9.254, 3.19, 0.885], [2.38, 2.201, 6.692], [4.129, 3.104, 8.173]], "Mg": [[7.788, 6.393, 8.484], [7.41, 4.558, 2.246], [0.188, 3.582, 5.48], [0.258, 7.499, 9.533], [5.215, 5.038, 6.632], [1.118, 6.103, 4.289], [2.728, 0.605, 1.704], [9.423, 0.312, 9.914], [4.138, 1.077, 4.329], [4.864, 5.491, 1.222], [5.189, 7.775, 7.558], [10.087, 6.394, 6.582], [0.988, 3.065, 0.087], [10.049, 4.85, 9.704], [7.06, 7.473, 5.41], [4.14, 2.987, 10.753], [7.696, 1.682, 3.736], [2.158, 4.855, 7.588], [3.163, 3.971, 4.68], [2.497, 0.854, 9.295], [5.815, 2.362, 6.307], [7.782, 9.801, 0.793], [10.371, 1.141, 2.31]], "N": [[4.38, 10.442, 5.829], [5.135, 9.225, 9.119], [0.567, 0.505, 9.707], [9.852, 2.413, 6.52], [4.316, 6.745, 10.405], [6.876, 6.217, 0.898], [2.046, 6.689, 8.666], [3.07, 10.238, 10.924], [2.298, 8.555, 5.183], [8.321, 0.088, 5.391], [7.403, 6.085, 3.861], [0.317, 7.901, 3.329], [0.778, 10.518, 1.854], [8.49, 8.254, 2.203], [1.963, 7.894, 0.096], [0.898, 10.669, 4.737], [10.885, 8.327, 7.205], [9.059, 8.15, 5.123], [3.706, 10.036, 2.957], [5.77, 9.095, 1.11], [2.537, 9.783, 7.932], [6.404, 0.641, 7.541], [9.968, 5.229, 4.717], [6.947, 8.799, 6.952], [4.479, 1.29, 9.43], [9.939, 0.128, 7.527], [6.313, 9.086, 4.092]], "Ti": [[4.564, 10.824, 7.897], [1.074, 7.173, 1.629], [8.696, 6.924, 0.684], [10.272, 9.189, 2.102], [10.295, 0.671, 5.483], [1.107, 9.881, 0.036], [4.285, 8.879, 4.541], [2.575, 5.98, 10.357], [3.148, 8.552, 9.489], [1.922, 7.856, 7.063], [8.327, 1.249, 7.148], [5.622, 10.373, 2.557], [6.573, 7.642, 2.491], [6.423, 10.349, 5.819], [8.281, 9.598, 3.92], [0.495, 10.001, 8.182], [4.998, 10.597, 10.736], [1.86, 9.435, 3.365], [3.65, 8.572, 1.284], [0.109, 8.815, 5.162], [5.918, 7.772, 10.568], [9.055, 9.345, 6.836], [9.349, 6.873, 3.632], [8.068, 4.714, 5.041], [2.406, 10.521, 6.089], [7.003, 9.787, 8.626], [0.028, 1.916, 8.1], [6.386, 1.666, 9.272]]}}, "notes_on_the_results": {"known_limit": "A later test found that the cells of amorphous N₂₈Ti₂₈Mg₂₃Cu₂₁ have partly unmixed. On average, Cu is 39% of the atoms in a cell's richer half and 7% in the other, where a random mix would give about 28% and 14%. The means over the cells may therefore depend on their size, and needn't be a uniform film's. The mean bond length averages each kind of bond's median length, by their numbers. So it isn't a true mean, and can't show a tail of long bonds.", "why_null": "Values of youngs_modulus_gpa, bulk_modulus_gpa and shear_modulus_gpa that aren't known to be sound are left out."}, "run_times": ["melt and quench on the learned potential PET-MAD-S 1.6 (with VASP's single points, to correct its pressure), 6 runs (99 to 101 atoms): 8,061 to 14,189 s each on 4 vCPUs (AMD EPYC).", "r²SCAN relaxation in VASP, 6 runs (99 to 101 atoms): 975 to 8,778 s each on 16 vCPUs (AMD EPYC, Intel Xeon).", "r²SCAN elastic constants in VASP, 5 runs (99 to 101 atoms): 1,653 to 2,976 s each on 16 vCPUs (AMD EPYC, Intel Xeon).", "r²SCAN elastic constants in VASP, with no result: 1,446 s on 16 vCPUs (AMD EPYC)."]}